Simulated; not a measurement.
{"material": "amorphous Al₀.₉Hf₀.₁O₁.₅₅ on GaN", "family": "amorphous insulators on GaN and silicon carbide", "design": {"channel": "GaN", "host": "Al", "guest": "Hf", "share": 0.1, "nitrogen": 0}, "what": "one periodic stack of amorphous Al₀.₉Hf₀.₁O₁.₅₅ and GaN(0001), with two interfaces", "formula": "Al44Ga120Hf5H18N120O85", "method": "Quenched from the melt with the learned potential PET-MAD, and partly relaxed in r²SCAN with the channel's inner planes held. The barriers use this stack's line-up, HSE06 edges for the channel, and dielectric-dependent PBE0 edges for the vibrating glass. The channel is two mirrored halves, whose backs are capped with hydrogen and face each other across a gap.", "check_against_measurements": {"summary": "Barriers for holes were compared with 18 photoemission values from three groups, mostly of simple oxides on GaN. A change of insulator within one group's values was 0.63 eV off, against 1.03 eV for predicting no change, but among the metal oxides alone it was hardly better than predicting no change. Barriers for electrons failed the same check (1.6 eV off, no better than no change), and oxynitrides, the interface's own dipole and the other properties are unchecked.", "properties": {"barrier for holes": {"bar": "missed, with an error in a change of 0.63 eV, where 0.5 was allowed and predicting no change gives 1.03", "least_change_taken_as_resolved": "0.65 eV"}}, "failed": {"barrier for electrons": "an error in a change of 1.63 eV, against a bar of 0.50 and 1.60 for predicting no change"}}, "known_limit": "Against 12 measured cases on GaN and SiC, ten of this method's conduction edges were within about 0.8 eV, as often high as low. MgO's was about 3 eV too low, and that of an oxide of Al and Ti 1.5 eV too high. So a change in the barrier for electrons between insulators was no better than predicting none.", "caveats": ["By our own rule, a cell is partly crystallised if its cations' strongest Bragg peak is over half a perfect crystal's. Glassy ones have 0.15 to 0.4 of it, and some lie between.", "The hybrid's gaps of these glasses can miss those of real films by about 2 eV either way. Silica's is 9.9 eV against a measured 8.9 (Afanas'ev and Stesmans, 2000), and MgO's barriers on GaN are 2.3 eV for holes and 0.1 for electrons, against a measured 1.2 and 2.8 (Supardan and colleagues, 2019)."], "against_photoemission": "This very pair wasn't compared. In the check's Al₂O₃ on GaN, the insulator's conduction edge over the channel's valence edge is 0.13 eV above the median of 3 series of measurements (whose values span 0.8 eV), and the barrier for holes is within 0.1 eV of the median of 2 series of measurements (whose values span 0.8 eV). This design may miss by another amount.", "quench_ps": 13.8, "partly_crystallised": false, "strongest_bragg_peak_of_the_cations": 0.147, "barriers_ev": {"electrons": 2.688, "holes": 1.264}, "r2scan_gap_at_one_k_point_ev": 1.828, "largest_force_left_ev_angstrom": 0.117, "structure_from_learned_potential": {"lattice_angstrom": [[9.567, 5.524, 0.0], [-9.567, 5.524, 0.0], [0.0, 0.0, 45.866]], "sites_fractional": [["Ga", 0.0085, 0.5075, 0.6104], ["Ga", 0.1662, 0.835, 0.6122], ["Ga", 0.0029, 0.0048, 0.6118], ["Ga", 0.1761, 0.3374, 0.6119], ["Ga", 0.3363, 0.6727, 0.6124], ["Ga", 0.3419, 0.171, 0.612], ["Ga", 0.5091, 0.5056, 0.6099], ["Ga", 0.6654, 0.8339, 0.6098], ["Ga", 0.5017, 0.0015, 0.6135], ["Ga", 0.6731, 0.3362, 0.6109], ["Ga", 0.8358, 0.6706, 0.6111], ["Ga", 0.8416, 0.172, 0.6117], ["N", 0.1722, 0.6722, 0.5972], ["N", 0.3348, 0.0017, 0.5987], ["N", 0.1734, 0.1692, 0.5981], ["N", 0.3389, 0.506, 0.5986], ["N", 0.5001, 0.8377, 0.5975], ["N", 0.507, 0.3362, 0.5971], ["N", 0.6712, 0.6708, 0.596], ["N", 0.835, 0.0029, 0.5983], ["N", 0.6718, 0.1676, 0.5983], ["N", 0.8379, 0.5038, 0.5979], ["N", 0.0019, 0.8385, 0.5976], ["N", 0.009, 0.3384, 0.5977], ["Ga", 0.1678, 0.6677, 0.5549], ["Ga", 0.3334, 0.9999, 0.5557], ["Ga", 0.1676, 0.1667, 0.5553], ["Ga", 0.3338, 0.5011, 0.5553], ["Ga", 0.4994, 0.8341, 0.5551], ["Ga", 0.5006, 0.3333, 0.5547], ["Ga", 0.6674, 0.6671, 0.5542], ["Ga", 0.8335, 0.0004, 0.5551], ["Ga", 0.667, 0.1661, 0.5554], ["Ga", 0.8336, 0.5005, 0.555], ["Ga", 0.0003, 0.8341, 0.5552], ["Ga", 0.0013, 0.3339, 0.5551], ["N", 0.0, 0.5, 0.5411], ["N", 0.1667, 0.8333, 0.5411], ["N", 0.0, 0.0, 0.5411], ["N", 0.1667, 0.3333, 0.5411], ["N", 0.3333, 0.6667, 0.5411], ["N", 0.3333, 0.1667, 0.5411], ["N", 0.5, 0.5, 0.5411], ["N", 0.6667, 0.8333, 0.5411], ["N", 0.5, 0.0, 0.5411], ["N", 0.6667, 0.3333, 0.5411], ["N", 0.8333, 0.6667, 0.5411], ["N", 0.8333, 0.1667, 0.5411], ["Ga", 0.0, 0.5, 0.4985], ["Ga", 0.1667, 0.8333, 0.4985], ["Ga", 0.0, 0.0, 0.4985], ["Ga", 0.1667, 0.3333, 0.4985], ["Ga", 0.3333, 0.6667, 0.4985], ["Ga", 0.3333, 0.1667, 0.4985], ["Ga", 0.5, 0.5, 0.4985], ["Ga", 0.6667, 0.8333, 0.4985], ["Ga", 0.5, 0.0, 0.4985], ["Ga", 0.6667, 0.3333, 0.4985], ["Ga", 0.8333, 0.6667, 0.4985], ["Ga", 0.8333, 0.1667, 0.4985], ["N", 0.1667, 0.6667, 0.4845], ["N", 0.3333, 1.0, 0.4845], ["N", 0.1667, 0.1667, 0.4845], ["N", 0.3333, 0.5, 0.4845], ["N", 0.5, 0.8333, 0.4845], ["N", 0.5, 0.3333, 0.4845], ["N", 0.6667, 0.6667, 0.4845], ["N", 0.8333, 1.0, 0.4845], ["N", 0.6667, 0.1667, 0.4845], ["N", 0.8333, 0.5, 0.4845], ["N", 0.0, 0.8333, 0.4845], ["N", 1.0, 0.3333, 0.4845], ["Ga", 0.1667, 0.6667, 0.4419], ["Ga", 0.3333, 1.0, 0.4419], ["Ga", 0.1667, 0.1667, 0.4419], ["Ga", 0.3333, 0.5, 0.4419], ["Ga", 0.5, 0.8333, 0.4419], ["Ga", 0.5, 0.3333, 0.4419], ["Ga", 0.6667, 0.6667, 0.4419], ["Ga", 0.8333, 1.0, 0.4419], ["Ga", 0.6667, 0.1667, 0.4419], ["Ga", 0.8333, 0.5, 0.4419], ["Ga", 0.0, 0.8333, 0.4419], ["Ga", 1.0, 0.3333, 0.4419], ["N", 0.0, 0.5, 0.4279], ["N", 0.1667, 0.8333, 0.4279], ["N", 0.0, 0.0, 0.4279], ["N", 0.1667, 0.3333, 0.4279], ["N", 0.3333, 0.6667, 0.4279], ["N", 0.3333, 0.1667, 0.4279], ["N", 0.5, 0.5, 0.4279], ["N", 0.6667, 0.8333, 0.4279], ["N", 0.5, 0.0, 0.4279], ["N", 0.6667, 0.3333, 0.4279], ["N", 0.8333, 0.6667, 0.4279], ["N", 0.8333, 0.1667, 0.4279], ["Ga", 0.0, 0.5, 0.3852], ["Ga", 0.1667, 0.8333, 0.3852], ["Ga", 0.0, 0.0, 0.3852], ["Ga", 0.1667, 0.3333, 0.3852], ["Ga", 0.3333, 0.6667, 0.3852], ["Ga", 0.3333, 0.1667, 0.3852], ["Ga", 0.5, 0.5, 0.3852], ["Ga", 0.6667, 0.8333, 0.3852], ["Ga", 0.5, 0.0, 0.3852], ["Ga", 0.6667, 0.3333, 0.3852], ["Ga", 0.8333, 0.6667, 0.3852], ["Ga", 0.8333, 0.1667, 0.3852], ["N", 0.1667, 0.6667, 0.3713], ["N", 0.3333, 1.0, 0.3713], ["N", 0.1667, 0.1667, 0.3713], ["N", 0.3333, 0.5, 0.3713], ["N", 0.5, 0.8333, 0.3713], ["N", 0.5, 0.3333, 0.3713], ["N", 0.6667, 0.6667, 0.3713], ["N", 0.8333, 1.0, 0.3713], ["N", 0.6667, 0.1667, 0.3713], ["N", 0.8333, 0.5, 0.3713], ["N", 0.0, 0.8333, 0.3713], ["N", 1.0, 0.3333, 0.3713], ["H", 0.3333, 1.0, 0.349], ["H", 0.1667, 0.1667, 0.349], ["H", 0.3333, 0.5, 0.349], ["H", 0.5, 0.8333, 0.349], ["H", 0.6667, 0.6667, 0.349], ["H", 0.6667, 0.1667, 0.349], ["H", 0.8333, 0.5, 0.349], ["H", 0.0, 0.8333, 0.349], ["H", 1.0, 0.3333, 0.349], ["Ga", 0.0018, 0.4992, 0.0013], ["Ga", 0.1703, 0.8325, 0.0008], ["Ga", 0.9991, 0.9959, 0.9981], ["Ga", 0.1638, 0.3278, 0.0011], ["Ga", 0.3323, 0.659, 0.0013], ["Ga", 0.3383, 0.1614, 0.9981], ["Ga", 0.4965, 0.4911, 0.0026], ["Ga", 0.6646, 0.8221, 0.9991], ["Ga", 0.5034, 0.9927, 0.0025], ["Ga", 0.6707, 0.3268, 0.999], ["Ga", 0.8298, 0.6565, 0.0005], ["Ga", 0.8337, 0.1629, 0.001], ["N", 0.1684, 0.6648, 0.0146], ["N", 0.3367, 0.9975, 0.0145], ["N", 0.1708, 0.1625, 0.0128], ["N", 0.3294, 0.4931, 0.0151], ["N", 0.4997, 0.8238, 0.0143], ["N", 0.5034, 0.3261, 0.0135], ["N", 0.6649, 0.6596, 0.015], ["N", 0.8295, 0.9924, 0.0133], ["N", 0.6681, 0.1616, 0.0147], ["N", 0.8334, 0.4924, 0.0144], ["N", 0.999, 0.8283, 0.0123], ["N", 0.9993, 0.3307, 0.0146], ["Ga", 0.167, 0.6666, 0.057], ["Ga", 0.3337, 0.0002, 0.0568], ["Ga", 0.1678, 0.1659, 0.0559], ["Ga", 0.3327, 0.4992, 0.0573], ["Ga", 0.5004, 0.8318, 0.0569], ["Ga", 0.5005, 0.3315, 0.0564], ["Ga", 0.6667, 0.6665, 0.057], ["Ga", 0.8327, 0.9985, 0.0561], ["Ga", 0.6673, 0.1668, 0.057], ["Ga", 0.8328, 0.4987, 0.0567], ["Ga", 0.9997, 0.833, 0.0559], ["Ga", 0.9999, 0.3331, 0.057], ["N", 0.0, 0.5, 0.0706], ["N", 0.1667, 0.8333, 0.0706], ["N", 0.0, 0.0, 0.0706], ["N", 0.1667, 0.3333, 0.0706], ["N", 0.3333, 0.6667, 0.0706], ["N", 0.3333, 0.1667, 0.0706], ["N", 0.5, 0.5, 0.0706], ["N", 0.6667, 0.8333, 0.0706], ["N", 0.5, 0.0, 0.0706], ["N", 0.6667, 0.3333, 0.0706], ["N", 0.8333, 0.6667, 0.0706], ["N", 0.8333, 0.1667, 0.0706], ["Ga", 0.0, 0.5, 0.1132], ["Ga", 0.1667, 0.8333, 0.1132], ["Ga", 0.0, 0.0, 0.1132], ["Ga", 0.1667, 0.3333, 0.1132], ["Ga", 0.3333, 0.6667, 0.1132], ["Ga", 0.3333, 0.1667, 0.1132], ["Ga", 0.5, 0.5, 0.1132], ["Ga", 0.6667, 0.8333, 0.1132], ["Ga", 0.5, 0.0, 0.1132], ["Ga", 0.6667, 0.3333, 0.1132], ["Ga", 0.8333, 0.6667, 0.1132], ["Ga", 0.8333, 0.1667, 0.1132], ["N", 0.1667, 0.6667, 0.1272], ["N", 0.3333, 1.0, 0.1272], ["N", 0.1667, 0.1667, 0.1272], ["N", 0.3333, 0.5, 0.1272], ["N", 0.5, 0.8333, 0.1272], ["N", 0.5, 0.3333, 0.1272], ["N", 0.6667, 0.6667, 0.1272], ["N", 0.8333, 1.0, 0.1272], ["N", 0.6667, 0.1667, 0.1272], ["N", 0.8333, 0.5, 0.1272], ["N", 0.0, 0.8333, 0.1272], ["N", 1.0, 0.3333, 0.1272], ["Ga", 0.1667, 0.6667, 0.1699], ["Ga", 0.3333, 1.0, 0.1699], ["Ga", 0.1667, 0.1667, 0.1699], ["Ga", 0.3333, 0.5, 0.1699], ["Ga", 0.5, 0.8333, 0.1699], ["Ga", 0.5, 0.3333, 0.1699], ["Ga", 0.6667, 0.6667, 0.1699], ["Ga", 0.8333, 1.0, 0.1699], ["Ga", 0.6667, 0.1667, 0.1699], ["Ga", 0.8333, 0.5, 0.1699], ["Ga", 0.0, 0.8333, 0.1699], ["Ga", 1.0, 0.3333, 0.1699], ["N", 0.0, 0.5, 0.1838], ["N", 0.1667, 0.8333, 0.1838], ["N", 0.0, 0.0, 0.1838], ["N", 0.1667, 0.3333, 0.1838], ["N", 0.3333, 0.6667, 0.1838], ["N", 0.3333, 0.1667, 0.1838], ["N", 0.5, 0.5, 0.1838], ["N", 0.6667, 0.8333, 0.1838], ["N", 0.5, 0.0, 0.1838], ["N", 0.6667, 0.3333, 0.1838], ["N", 0.8333, 0.6667, 0.1838], ["N", 0.8333, 0.1667, 0.1838], ["Ga", 0.0, 0.5, 0.2265], ["Ga", 0.1667, 0.8333, 0.2265], ["Ga", 0.0, 0.0, 0.2265], ["Ga", 0.1667, 0.3333, 0.2265], ["Ga", 0.3333, 0.6667, 0.2265], ["Ga", 0.3333, 0.1667, 0.2265], ["Ga", 0.5, 0.5, 0.2265], ["Ga", 0.6667, 0.8333, 0.2265], ["Ga", 0.5, 0.0, 0.2265], ["Ga", 0.6667, 0.3333, 0.2265], ["Ga", 0.8333, 0.6667, 0.2265], ["Ga", 0.8333, 0.1667, 0.2265], ["N", 0.1667, 0.6667, 0.2405], ["N", 0.3333, 1.0, 0.2405], ["N", 0.1667, 0.1667, 0.2405], ["N", 0.3333, 0.5, 0.2405], ["N", 0.5, 0.8333, 0.2405], ["N", 0.5, 0.3333, 0.2405], ["N", 0.6667, 0.6667, 0.2405], ["N", 0.8333, 1.0, 0.2405], ["N", 0.6667, 0.1667, 0.2405], ["N", 0.8333, 0.5, 0.2405], ["N", 0.0, 0.8333, 0.2405], ["N", 1.0, 0.3333, 0.2405], ["H", 0.3333, 1.0, 0.2627], ["H", 0.1667, 0.1667, 0.2627], ["H", 0.3333, 0.5, 0.2627], ["H", 0.5, 0.8333, 0.2627], ["H", 0.6667, 0.6667, 0.2627], ["H", 0.6667, 0.1667, 0.2627], ["H", 0.8333, 0.5, 0.2627], ["H", 0.0, 0.8333, 0.2627], ["H", 1.0, 0.3333, 0.2627], ["Hf", 0.9903, 0.8458, 0.6782], ["O", 0.7817, 0.7397, 0.9045], ["Al", 0.861, 0.8292, 0.8207], ["O", 0.3928, 0.3655, 0.7035], ["Al", 0.1619, 0.2165, 0.885], ["Al", 0.1455, 0.7106, 0.7292], ["O", 0.8713, 0.3798, 0.7018], ["O", 0.7014, 0.4986, 0.7179], ["O", 0.7875, 0.0913, 0.8643], ["O", 0.3933, 0.2117, 0.6523], ["O", 0.1347, 0.4666, 0.8058], ["O", 0.3353, 0.2775, 0.8668], ["O", 0.5474, 0.8443, 0.7765], ["Al", 0.6975, 0.8556, 0.7212], ["O", 0.6905, 0.3134, 0.6522], ["O", 0.9857, 0.5582, 0.7468], ["Al", 0.6142, 0.7277, 0.787], ["O", 0.2985, 0.8755, 0.8008], ["O", 0.4679, 0.1197, 0.833], ["Al", 0.3838, 0.2257, 0.8354], ["O", 0.5712, 0.8039, 0.8877], ["Al", 0.8636, 0.6847, 0.8778], ["O", 0.3393, 0.8275, 0.9202], ["Al", 0.3865, 0.8317, 0.7722], ["O", 0.5082, 0.6411, 0.8183], ["Al", 0.6954, 0.9744, 0.8336], ["O", 0.9978, 0.6867, 0.7005], ["O", 0.0092, 0.5098, 0.6508], ["Hf", 0.507, 0.8025, 0.9285], ["O", 0.8501, 0.1896, 0.9602], ["O", 0.5552, 0.4123, 0.915], ["O", 0.523, 0.9829, 0.962], ["Hf", 0.7837, 0.9295, 0.8918], ["O", 0.1444, 0.3348, 0.9597], ["O", 0.5178, 0.3707, 0.8174], ["O", 0.6863, 0.0889, 0.8054], ["O", 0.9772, 0.1478, 0.907], ["O", 0.9943, 0.0262, 0.9597], ["O", 0.4577, 0.4622, 0.9633], ["O", 0.238, 0.6784, 0.7593], ["O", 0.4613, 0.4466, 0.7652], ["O", 0.0136, 0.6418, 0.802], ["O", 0.2655, 0.187, 0.8046], ["Al", 0.5239, 0.266, 0.9366], ["Al", 0.6819, 0.1395, 0.9393], ["O", 0.6312, 0.7697, 0.9591], ["O", 0.0943, 0.1017, 0.7513], ["Al", 0.0364, 0.4001, 0.7148], ["O", 0.9601, 0.809, 0.8499], ["O", 0.5189, 0.503, 0.6501], ["Al", 0.9707, 0.45, 0.9289], ["O", 0.5226, 0.1223, 0.9191], ["Al", 0.8617, 0.3538, 0.6643], ["Al", 0.1975, 0.6888, 0.9436], ["Al", 0.1624, 0.6765, 0.6722], ["O", 0.7803, 0.6089, 0.9625], ["Al", 0.1586, 0.6712, 0.8777], ["Hf", 0.6438, 0.6093, 0.9371], ["O", 0.3161, 0.6345, 0.9596], ["Al", 0.1845, 0.0262, 0.736], ["O", 0.1523, 0.5652, 0.7022], ["Al", 0.6073, 0.5472, 0.8311], ["O", 0.0323, 0.7298, 0.8934], ["O", 0.6922, 0.9949, 0.9225], ["O", 0.4529, 0.5936, 0.9193], ["O", 0.0843, 0.3128, 0.8641], ["Al", 0.3864, 0.9308, 0.8351], ["Al", 0.4488, 0.9472, 0.7068], ["Al", 0.4731, 0.6937, 0.8536], ["Al", 0.9173, 0.2385, 0.8818], ["O", 0.5639, 0.8838, 0.7011], ["O", 0.5687, 0.2401, 0.7755], ["Al", 0.3783, 0.9856, 0.9424], ["O", 0.5196, 0.1374, 0.7046], ["O", 0.6211, 0.7906, 0.6484], ["Al", 0.4838, 0.752, 0.6738], ["Al", 0.6703, 0.6783, 0.6679], ["O", 0.3253, 0.6911, 0.6535], ["Al", 0.4317, 0.4289, 0.891], ["O", 0.7973, 0.0258, 0.7405], ["O", 0.7602, 0.8996, 0.8019], ["O", 0.8918, 0.2141, 0.6521], ["O", 0.9506, 0.1375, 0.7859], ["O", 0.2858, 0.6193, 0.861], ["O", 0.0242, 0.5324, 0.8557], ["Al", 0.8686, 0.528, 0.7184], ["Al", 0.9849, 0.1744, 0.7453], ["O", 0.3477, 0.1596, 0.7492], ["Al", 0.0823, 0.5183, 0.775], ["O", 0.7364, 0.6653, 0.8052], ["O", 0.022, 0.2329, 0.7046], ["Al", 0.5243, 0.1769, 0.667], ["O", 0.8184, 0.6872, 0.6505], ["O", 0.534, 0.6472, 0.6944], ["O", 0.8004, 0.8184, 0.695], ["O", 0.5236, 0.558, 0.8652], ["O", 0.6707, 0.2935, 0.9586], ["O", 0.7914, 0.3604, 0.8191], ["Al", 0.0877, 0.0974, 0.7899], ["Al", 0.637, 0.2206, 0.8097], ["Al", 0.111, 0.8905, 0.8717], ["O", 0.1341, 0.9968, 0.7002], ["O", 0.2766, 0.819, 0.7002], ["O", 0.0301, 0.9199, 0.8003], ["O", 0.1412, 0.8572, 0.7513], ["O", 0.6475, 0.7202, 0.7478], ["O", 0.2464, 0.8565, 0.8611], ["Al", 0.7571, 0.0234, 0.7786], ["O", 0.4966, 0.017, 0.6534], ["Al", 0.0283, 0.1834, 0.6684], ["O", 0.1175, 0.0411, 0.8822], ["Al", 0.4937, 0.1443, 0.7436], ["Hf", 0.54, 0.5178, 0.7274], ["Al", 0.113, 0.8153, 0.7897], ["Al", 0.1406, 0.4719, 0.8423], ["Al", 0.8952, 0.5286, 0.8299], ["O", 0.7674, 0.5499, 0.8532], ["O", 0.7664, 0.8657, 0.851], ["O", 0.0001, 0.022, 0.6524], ["O", 0.1975, 0.3133, 0.6528], ["Al", 0.4259, 0.2907, 0.7805], ["O", 0.4449, 0.9679, 0.7455], ["O", 0.5093, 0.8738, 0.8402], ["Al", 0.3145, 0.463, 0.9429], ["O", 0.372, 0.1422, 0.9579], ["O", 0.0244, 0.5432, 0.9612], ["O", 0.8537, 0.3091, 0.909], ["Al", 0.9943, 0.1696, 0.9459], ["O", 0.1278, 0.5713, 0.9123], ["O", 0.1254, 0.8002, 0.6512], ["O", 0.0383, 0.3586, 0.7513], ["O", 0.2696, 0.3471, 0.9117], ["Al", 0.3708, 0.3532, 0.667], ["O", 0.2157, 0.8431, 0.9615]]}, "structure_after_r2scan": {"lattice_angstrom": [[9.567, 5.524, 0.0], [-9.567, 5.524, 0.0], [0.0, 0.0, 45.866]], "sites_fractional": [["Ga", 0.0059, 0.5067, 0.6107], ["Ga", 0.1634, 0.8342, 0.6127], ["Ga", 0.0006, 0.0035, 0.6117], ["Ga", 0.1742, 0.3373, 0.6118], ["Ga", 0.3344, 0.6733, 0.6124], ["Ga", 0.3393, 0.1704, 0.6119], ["Ga", 0.5072, 0.5054, 0.6098], ["Ga", 0.663, 0.8341, 0.6099], ["Ga", 0.5, 0.0021, 0.6133], ["Ga", 0.6708, 0.3361, 0.6111], ["Ga", 0.8333, 0.6706, 0.6114], ["Ga", 0.8393, 0.1721, 0.6116], ["N", 0.1696, 0.6719, 0.5974], ["N", 0.3319, 0.0009, 0.5987], ["N", 0.1712, 0.169, 0.598], ["N", 0.337, 0.5062, 0.5985], ["N", 0.4981, 0.838, 0.5974], ["N", 0.5052, 0.3359, 0.5969], ["N", 0.6693, 0.6713, 0.596], ["N", 0.8329, 0.0029, 0.5982], ["N", 0.6705, 0.1683, 0.5981], ["N", 0.8357, 0.5039, 0.598], ["N", 0.9998, 0.8376, 0.5977], ["N", 0.0076, 0.3383, 0.5976], ["Ga", 0.1674, 0.6678, 0.5551], ["Ga", 0.333, 0.9998, 0.5558], ["Ga", 0.1675, 0.1668, 0.5553], ["Ga", 0.3334, 0.5011, 0.5554], ["Ga", 0.4992, 0.8342, 0.5551], ["Ga", 0.5007, 0.3333, 0.5548], ["Ga", 0.6673, 0.6672, 0.5543], ["Ga", 0.8333, 0.0004, 0.5553], ["Ga", 0.6668, 0.1662, 0.5555], ["Ga", 0.8333, 0.5006, 0.5552], ["Ga", 0.0002, 0.834, 0.5553], ["Ga", 0.0013, 0.3341, 0.5551], ["N", 0.0, 0.5, 0.5411], ["N", 0.1667, 0.8333, 0.5411], ["N", 0.0, 0.0, 0.5411], ["N", 0.1667, 0.3333, 0.5411], ["N", 0.3333, 0.6667, 0.5411], ["N", 0.3333, 0.1667, 0.5411], ["N", 0.5, 0.5, 0.5411], ["N", 0.6667, 0.8333, 0.5411], ["N", 0.5, 0.0, 0.5411], ["N", 0.6667, 0.3333, 0.5411], ["N", 0.8333, 0.6667, 0.5411], ["N", 0.8333, 0.1667, 0.5411], ["Ga", 0.0, 0.5, 0.4985], ["Ga", 0.1667, 0.8333, 0.4985], ["Ga", 0.0, 0.0, 0.4985], ["Ga", 0.1667, 0.3333, 0.4985], ["Ga", 0.3333, 0.6667, 0.4985], ["Ga", 0.3333, 0.1667, 0.4985], ["Ga", 0.5, 0.5, 0.4985], ["Ga", 0.6667, 0.8333, 0.4985], ["Ga", 0.5, 0.0, 0.4985], ["Ga", 0.6667, 0.3333, 0.4985], ["Ga", 0.8333, 0.6667, 0.4985], ["Ga", 0.8333, 0.1667, 0.4985], ["N", 0.1667, 0.6667, 0.4845], ["N", 0.3333, 1.0, 0.4845], ["N", 0.1667, 0.1667, 0.4845], ["N", 0.3333, 0.5, 0.4845], ["N", 0.5, 0.8333, 0.4845], ["N", 0.5, 0.3333, 0.4845], ["N", 0.6667, 0.6667, 0.4845], ["N", 0.8333, 1.0, 0.4845], ["N", 0.6667, 0.1667, 0.4845], ["N", 0.8333, 0.5, 0.4845], ["N", 0.0, 0.8333, 0.4845], ["N", 1.0, 0.3333, 0.4845], ["Ga", 0.1667, 0.6667, 0.4419], ["Ga", 0.3333, 1.0, 0.4419], ["Ga", 0.1667, 0.1667, 0.4419], ["Ga", 0.3333, 0.5, 0.4419], ["Ga", 0.5, 0.8333, 0.4419], ["Ga", 0.5, 0.3333, 0.4419], ["Ga", 0.6667, 0.6667, 0.4419], ["Ga", 0.8333, 1.0, 0.4419], ["Ga", 0.6667, 0.1667, 0.4419], ["Ga", 0.8333, 0.5, 0.4419], ["Ga", 0.0, 0.8333, 0.4419], ["Ga", 1.0, 0.3333, 0.4419], ["N", 0.0, 0.5, 0.4279], ["N", 0.1667, 0.8333, 0.4279], ["N", 0.0, 0.0, 0.4279], ["N", 0.1667, 0.3333, 0.4279], ["N", 0.3333, 0.6667, 0.4279], ["N", 0.3333, 0.1667, 0.4279], ["N", 0.5, 0.5, 0.4279], ["N", 0.6667, 0.8333, 0.4279], ["N", 0.5, 0.0, 0.4279], ["N", 0.6667, 0.3333, 0.4279], ["N", 0.8333, 0.6667, 0.4279], ["N", 0.8333, 0.1667, 0.4279], ["Ga", 0.0, 0.5, 0.3852], ["Ga", 0.1667, 0.8333, 0.3852], ["Ga", 0.0, 0.0, 0.3852], ["Ga", 0.1667, 0.3333, 0.3852], ["Ga", 0.3333, 0.6667, 0.3852], ["Ga", 0.3333, 0.1667, 0.3852], ["Ga", 0.5, 0.5, 0.3852], ["Ga", 0.6667, 0.8333, 0.3852], ["Ga", 0.5, 0.0, 0.3852], ["Ga", 0.6667, 0.3333, 0.3852], ["Ga", 0.8333, 0.6667, 0.3852], ["Ga", 0.8333, 0.1667, 0.3852], ["N", 0.1667, 0.6667, 0.3713], ["N", 0.3333, 1.0, 0.3713], ["N", 0.1667, 0.1667, 0.3713], ["N", 0.3333, 0.5, 0.3713], ["N", 0.5, 0.8333, 0.3713], ["N", 0.5, 0.3333, 0.3713], ["N", 0.6667, 0.6667, 0.3713], ["N", 0.8333, 1.0, 0.3713], ["N", 0.6667, 0.1667, 0.3713], ["N", 0.8333, 0.5, 0.3713], ["N", 0.0, 0.8333, 0.3713], ["N", 1.0, 0.3333, 0.3713], ["H", 0.3333, 1.0, 0.349], ["H", 0.1667, 0.1667, 0.349], ["H", 0.3333, 0.5, 0.349], ["H", 0.5, 0.8333, 0.349], ["H", 0.6667, 0.6667, 0.349], ["H", 0.6667, 0.1667, 0.349], ["H", 0.8333, 0.5, 0.349], ["H", 0.0, 0.8333, 0.349], ["H", 1.0, 0.3333, 0.349], ["Ga", 0.9991, 0.5005, 0.0006], ["Ga", 0.1675, 0.8351, 0.0009], ["Ga", 0.9971, 0.9991, 0.998], ["Ga", 0.1615, 0.3292, 0.0009], ["Ga", 0.3289, 0.6612, 0.0011], ["Ga", 0.3361, 0.1641, 0.998], ["Ga", 0.4936, 0.4937, 0.0027], ["Ga", 0.6622, 0.8249, 0.9994], ["Ga", 0.5008, 0.9952, 0.002], ["Ga", 0.6684, 0.3295, 0.9985], ["Ga", 0.8276, 0.6586, 0.0], ["Ga", 0.8312, 0.1648, 0.0005], ["N", 0.1653, 0.6664, 0.0145], ["N", 0.3349, 0.0001, 0.0145], ["N", 0.1694, 0.1647, 0.0129], ["N", 0.3265, 0.4956, 0.0152], ["N", 0.4968, 0.8263, 0.0142], ["N", 0.5016, 0.3288, 0.0135], ["N", 0.6628, 0.6617, 0.015], ["N", 0.8275, 0.9949, 0.0134], ["N", 0.6659, 0.1641, 0.0144], ["N", 0.8314, 0.4945, 0.0141], ["N", 0.9963, 0.8307, 0.0124], ["N", 0.9972, 0.3324, 0.0144], ["Ga", 0.1666, 0.6667, 0.0568], ["Ga", 0.3337, 0.0007, 0.0567], ["Ga", 0.1676, 0.1663, 0.0558], ["Ga", 0.3321, 0.4995, 0.0572], ["Ga", 0.5, 0.8322, 0.0567], ["Ga", 0.5004, 0.3318, 0.0561], ["Ga", 0.6665, 0.6667, 0.0569], ["Ga", 0.8324, 0.9991, 0.056], ["Ga", 0.667, 0.1671, 0.0566], ["Ga", 0.8327, 0.4989, 0.0565], ["Ga", 0.9992, 0.8333, 0.0558], ["Ga", 0.9997, 0.3335, 0.0567], ["N", 0.0, 0.5, 0.0706], ["N", 0.1667, 0.8333, 0.0706], ["N", 0.0, 0.0, 0.0706], ["N", 0.1667, 0.3333, 0.0706], ["N", 0.3333, 0.6667, 0.0706], ["N", 0.3333, 0.1667, 0.0706], ["N", 0.5, 0.5, 0.0706], ["N", 0.6667, 0.8333, 0.0706], ["N", 0.5, 0.0, 0.0706], ["N", 0.6667, 0.3333, 0.0706], ["N", 0.8333, 0.6667, 0.0706], ["N", 0.8333, 0.1667, 0.0706], ["Ga", 0.0, 0.5, 0.1132], ["Ga", 0.1667, 0.8333, 0.1132], ["Ga", 0.0, 0.0, 0.1132], ["Ga", 0.1667, 0.3333, 0.1132], ["Ga", 0.3333, 0.6667, 0.1132], ["Ga", 0.3333, 0.1667, 0.1132], ["Ga", 0.5, 0.5, 0.1132], ["Ga", 0.6667, 0.8333, 0.1132], ["Ga", 0.5, 0.0, 0.1132], ["Ga", 0.6667, 0.3333, 0.1132], ["Ga", 0.8333, 0.6667, 0.1132], ["Ga", 0.8333, 0.1667, 0.1132], ["N", 0.1667, 0.6667, 0.1272], ["N", 0.3333, 1.0, 0.1272], ["N", 0.1667, 0.1667, 0.1272], ["N", 0.3333, 0.5, 0.1272], ["N", 0.5, 0.8333, 0.1272], ["N", 0.5, 0.3333, 0.1272], ["N", 0.6667, 0.6667, 0.1272], ["N", 0.8333, 1.0, 0.1272], ["N", 0.6667, 0.1667, 0.1272], ["N", 0.8333, 0.5, 0.1272], ["N", 0.0, 0.8333, 0.1272], ["N", 1.0, 0.3333, 0.1272], ["Ga", 0.1667, 0.6667, 0.1699], ["Ga", 0.3333, 1.0, 0.1699], ["Ga", 0.1667, 0.1667, 0.1699], ["Ga", 0.3333, 0.5, 0.1699], ["Ga", 0.5, 0.8333, 0.1699], ["Ga", 0.5, 0.3333, 0.1699], ["Ga", 0.6667, 0.6667, 0.1699], ["Ga", 0.8333, 1.0, 0.1699], ["Ga", 0.6667, 0.1667, 0.1699], ["Ga", 0.8333, 0.5, 0.1699], ["Ga", 0.0, 0.8333, 0.1699], ["Ga", 1.0, 0.3333, 0.1699], ["N", 0.0, 0.5, 0.1838], ["N", 0.1667, 0.8333, 0.1838], ["N", 0.0, 0.0, 0.1838], ["N", 0.1667, 0.3333, 0.1838], ["N", 0.3333, 0.6667, 0.1838], ["N", 0.3333, 0.1667, 0.1838], ["N", 0.5, 0.5, 0.1838], ["N", 0.6667, 0.8333, 0.1838], ["N", 0.5, 0.0, 0.1838], ["N", 0.6667, 0.3333, 0.1838], ["N", 0.8333, 0.6667, 0.1838], ["N", 0.8333, 0.1667, 0.1838], ["Ga", 0.0, 0.5, 0.2265], ["Ga", 0.1667, 0.8333, 0.2265], ["Ga", 0.0, 0.0, 0.2265], ["Ga", 0.1667, 0.3333, 0.2265], ["Ga", 0.3333, 0.6667, 0.2265], ["Ga", 0.3333, 0.1667, 0.2265], ["Ga", 0.5, 0.5, 0.2265], ["Ga", 0.6667, 0.8333, 0.2265], ["Ga", 0.5, 0.0, 0.2265], ["Ga", 0.6667, 0.3333, 0.2265], ["Ga", 0.8333, 0.6667, 0.2265], ["Ga", 0.8333, 0.1667, 0.2265], ["N", 0.1667, 0.6667, 0.2405], ["N", 0.3333, 1.0, 0.2405], ["N", 0.1667, 0.1667, 0.2405], ["N", 0.3333, 0.5, 0.2405], ["N", 0.5, 0.8333, 0.2405], ["N", 0.5, 0.3333, 0.2405], ["N", 0.6667, 0.6667, 0.2405], ["N", 0.8333, 1.0, 0.2405], ["N", 0.6667, 0.1667, 0.2405], ["N", 0.8333, 0.5, 0.2405], ["N", 0.0, 0.8333, 0.2405], ["N", 1.0, 0.3333, 0.2405], ["H", 0.3333, 1.0, 0.2627], ["H", 0.1667, 0.1667, 0.2627], ["H", 0.3333, 0.5, 0.2627], ["H", 0.5, 0.8333, 0.2627], ["H", 0.6667, 0.6667, 0.2627], ["H", 0.6667, 0.1667, 0.2627], ["H", 0.8333, 0.5, 0.2627], ["H", 0.0, 0.8333, 0.2627], ["H", 1.0, 0.3333, 0.2627], ["Hf", 0.9824, 0.8419, 0.6793], ["O", 0.7618, 0.7453, 0.9051], ["Al", 0.8456, 0.8371, 0.8214], ["O", 0.3988, 0.3653, 0.703], ["Al", 0.16, 0.2285, 0.8855], ["Al", 0.1402, 0.7173, 0.7306], ["O", 0.8728, 0.3806, 0.7025], ["O", 0.6997, 0.4973, 0.7212], ["O", 0.7859, 0.0946, 0.8622], ["O", 0.3894, 0.2113, 0.6518], ["O", 0.124, 0.4773, 0.8055], ["O", 0.3293, 0.2994, 0.8656], ["O", 0.5475, 0.862, 0.7758], ["Al", 0.6927, 0.8621, 0.7213], ["O", 0.6874, 0.3137, 0.6524], ["O", 0.9886, 0.5595, 0.749], ["Al", 0.6064, 0.7406, 0.7866], ["O", 0.2868, 0.8822, 0.8002], ["O", 0.4532, 0.1302, 0.8324], ["Al", 0.3725, 0.2394, 0.835], ["O", 0.5477, 0.8123, 0.8879], ["Al", 0.8482, 0.7008, 0.8781], ["O", 0.3319, 0.8346, 0.9202], ["Al", 0.3821, 0.8419, 0.773], ["O", 0.4878, 0.648, 0.8159], ["Al", 0.6769, 0.9815, 0.832], ["O", 0.9912, 0.6856, 0.7025], ["O", 0.0038, 0.5089, 0.651], ["Hf", 0.4991, 0.8102, 0.9293], ["O", 0.8441, 0.1893, 0.96], ["O", 0.5474, 0.4197, 0.9146], ["O", 0.5171, 0.9871, 0.9616], ["Hf", 0.76, 0.9254, 0.8889], ["O", 0.1415, 0.3365, 0.9601], ["O", 0.5052, 0.3821, 0.8163], ["O", 0.6753, 0.1009, 0.8044], ["O", 0.9747, 0.1548, 0.9063], ["O", 0.9914, 0.0314, 0.96], ["O", 0.4516, 0.4678, 0.9637], ["O", 0.2444, 0.685, 0.7582], ["O", 0.4412, 0.4478, 0.7635], ["O", 0.9909, 0.6756, 0.8091], ["O", 0.253, 0.1968, 0.8041], ["Al", 0.5191, 0.2723, 0.9356], ["Al", 0.6814, 0.1478, 0.9378], ["O", 0.6237, 0.7743, 0.96], ["O", 0.0786, 0.0948, 0.7517], ["Al", 0.0418, 0.3996, 0.7124], ["O", 0.9328, 0.8592, 0.8567], ["O", 0.5167, 0.5032, 0.6496], ["Al", 0.959, 0.4599, 0.9273], ["O", 0.5191, 0.1285, 0.9187], ["Al", 0.8576, 0.3536, 0.6649], ["Al", 0.1902, 0.695, 0.9431], ["Al", 0.1618, 0.6799, 0.6726], ["O", 0.777, 0.6141, 0.9622], ["Al", 0.1445, 0.6793, 0.876], ["Hf", 0.6359, 0.6143, 0.9379], ["O", 0.3076, 0.6384, 0.9594], ["Al", 0.173, 0.0248, 0.7367], ["O", 0.1529, 0.5664, 0.7012], ["Al", 0.5905, 0.5592, 0.8298], ["O", 0.0149, 0.7361, 0.8911], ["O", 0.6876, 0.9997, 0.9217], ["O", 0.4487, 0.6014, 0.9197], ["O", 0.078, 0.32, 0.8634], ["Al", 0.3696, 0.9414, 0.8349], ["Al", 0.4418, 0.949, 0.7079], ["Al", 0.4675, 0.7097, 0.8522], ["Al", 0.9121, 0.2414, 0.8812], ["O", 0.5566, 0.8854, 0.7014], ["O", 0.5576, 0.2491, 0.7748], ["Al", 0.373, 0.9924, 0.942], ["O", 0.5125, 0.1385, 0.7045], ["O", 0.6161, 0.7918, 0.6484], ["Al", 0.4791, 0.7541, 0.674], ["Al", 0.6638, 0.6787, 0.6678], ["O", 0.3225, 0.6954, 0.6532], ["Al", 0.4257, 0.4463, 0.8907], ["O", 0.7906, 0.0324, 0.7396], ["O", 0.7582, 0.9177, 0.802], ["O", 0.8888, 0.2146, 0.6519], ["O", 0.9425, 0.1527, 0.7843], ["O", 0.2747, 0.6309, 0.8598], ["O", 0.0094, 0.5314, 0.856], ["Al", 0.8665, 0.5252, 0.721], ["Al", 0.9789, 0.1749, 0.7441], ["O", 0.3344, 0.1609, 0.7491], ["Al", 0.1007, 0.515, 0.771], ["O", 0.7211, 0.6778, 0.8044], ["O", 0.0167, 0.2282, 0.7034], ["Al", 0.5199, 0.1772, 0.6671], ["O", 0.8131, 0.6884, 0.6506], ["O", 0.5252, 0.6449, 0.6937], ["O", 0.7929, 0.8188, 0.6952], ["O", 0.5136, 0.572, 0.8641], ["O", 0.6671, 0.3004, 0.9579], ["O", 0.773, 0.3686, 0.8205], ["Al", 0.0744, 0.1058, 0.7904], ["Al", 0.6233, 0.2298, 0.8093], ["Al", 0.0998, 0.906, 0.8734], ["O", 0.1252, 0.9957, 0.7006], ["O", 0.2692, 0.8216, 0.7009], ["O", 0.0194, 0.9327, 0.8027], ["O", 0.1283, 0.8574, 0.7526], ["O", 0.6388, 0.7261, 0.7476], ["O", 0.2266, 0.8639, 0.8599], ["Al", 0.7488, 0.0355, 0.7779], ["O", 0.4949, 0.0198, 0.6528], ["Al", 0.0244, 0.1801, 0.6676], ["O", 0.1466, 0.0645, 0.8867], ["Al", 0.4832, 0.1514, 0.7433], ["Hf", 0.5375, 0.5221, 0.7277], ["Al", 0.1001, 0.8272, 0.7916], ["Al", 0.1313, 0.4799, 0.8422], ["Al", 0.8809, 0.5353, 0.8311], ["O", 0.761, 0.5722, 0.8525], ["O", 0.7046, 0.8436, 0.8493], ["O", 0.9953, 0.0188, 0.6521], ["O", 0.1951, 0.3124, 0.6527], ["Al", 0.4123, 0.2965, 0.78], ["O", 0.4346, 0.9749, 0.7459], ["O", 0.4924, 0.8869, 0.8393], ["Al", 0.3089, 0.4695, 0.9433], ["O", 0.3693, 0.1483, 0.9578], ["O", 0.0175, 0.544, 0.9606], ["O", 0.8454, 0.3098, 0.909], ["Al", 0.9899, 0.1724, 0.9452], ["O", 0.1151, 0.5845, 0.9113], ["O", 0.1185, 0.798, 0.6516], ["O", 0.0584, 0.3649, 0.7485], ["O", 0.2635, 0.3612, 0.9115], ["Al", 0.3699, 0.3538, 0.6669], ["O", 0.2096, 0.8478, 0.9617]]}, "definitions": "The barrier for holes is the channel's valence edge less the insulator's, and that for electrons is the insulator's conduction edge less the channel's. By our own rule, the glass's valence edge passes over one filled level for every 20 anions, which in oxides usually puts it 0.2 to 0.7 eV under the highest, and with nitrogen can put it further. Its conduction edge passes over up to as many empty levels that are spread over fewer than ten atoms.", "run_times": ["r²SCAN and HSE06 on the channel's crystal (4 atoms): 11 s on 16 vCPUs (Intel Xeon).", "melt, quench and vibrations of the glass with PET-MAD, 6 runs (120 atoms): 1,011 to 3,952 s each on 4 vCPUs (AMD EPYC, Intel Xeon).", "r²SCAN relaxation of the glass in the DFT code, 6 runs (120 atoms): 106 to 282 s each on 16 vCPUs (AMD EPYC, Intel Xeon).", "levels of the glass in the DFT code, once with HSE06 and twice with dielectric-dependent PBE0, 6 runs (120 atoms): 231 to 403 s each on 16 vCPUs (AMD EPYC, Intel Xeon).", "melt and quench of the insulator on the channel with PET-MAD, 10 runs (302 atoms): 782 to 4,257 s each on 16 vCPUs (AMD EPYC, Intel Xeon).", "r²SCAN relaxation of the stack in the DFT code, 10 runs (392 atoms): 305 to 552 s each on 16 vCPUs (AMD EPYC, Intel Xeon)."]}